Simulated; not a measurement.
{"formula": "La6Ag5Zn", "space_group": "Immm", "property": "orbital make-up of the electronic states", "method": {"name": "r²SCAN, with Löwdin's projections of the states", "program": "our DFT code", "known_error": "In our tests on 61 crystals, our DFT code and VASP agreed within 0.05 eV on a centre and 1 point on a share nine times in ten, but another choice of orbitals often changes a share by 10 to 60% of itself, and typically moves a centre by 0.1 eV, or by 0.3 for an early metal's d and 0.7 for a metal's p."}, "notes": ["Our DFT code projects the states on free atoms' orbitals, made orthogonal by Löwdin's method, and our own script averages over energy, so counts and shares are approximate.", "A shell's centre is the mean energy of the middle 80% of its filled states, over all its element's atoms, and its marks are the means around their 10% and 90% points. Its count includes its share of the bonds, so a formally empty shell has one too.", "In our tests against measurement (in arXiv:1505.05245 and arXiv:2007.11150), r²SCAN put the d states of Zn and Cd 1.6 to 3.2 eV too high.", "Energies are from the Fermi level, and states are counted down to −12 eV, or −17 for La 5d and Zn 3d. A shell may have gaps between its marks, so its centre is a mean and needn't be a level. Weight in a distant band can pull a mark far out, and the centre too.", "Densities of states are of both spins, and are converged to about 5%, except beside narrow peaks and in dips. Those at the Fermi level are averaged over about 0.1 eV, so beside a steep edge they take in its tail.", "The rest of the states lies in shells that aren't named, such as most elements' outer s, or in no orbital, as between the atoms. Most metals' empty p shells aren't projected on, so their neighbours' counts and shares take in part of that weight.", "The d shell of La is wide enough to take in part of the neighbours' states, so its weight in the filled states and at the Fermi level can be too high.", "The f shell of La is empty in the free atom, so its count is mixed in from other states, and its weight in the filled states and at the Fermi level depends much on the projection."], "structure": {"cell": {"a": 5.395, "b": 7.592, "c": 16.175}, "sites": [["La", "4g", 0, 0.2533, 0], ["La", "8l", 0, 0.2484, 0.3344], ["Ag", "2b", 0, 0.5, 0.5], ["Ag", "4i", 0, 0, 0.1661], ["Ag", "4j", 0.5, 0, 0.3345], ["Zn", "2c", 0.5, 0.5, 0]], "relaxed_in": "r²SCAN", "starting_structure": "a calculated one from the Alexandria database"}, "values": {"filled_shells": {"La 5d": {"electrons_per_atom": 2.3, "centre_eV": -1.71, "lower_mark_eV": -4.8, "upper_mark_eV": -0.2}, "La 4f": {"electrons_per_atom": 0.1, "centre_eV": -1.39, "lower_mark_eV": -5.1, "upper_mark_eV": -0.1}, "Ag 4d": {"electrons_per_atom": 9.7, "centre_eV": -5.08, "lower_mark_eV": -5.3, "upper_mark_eV": -4.8}, "Zn 3d": {"electrons_per_atom": 9.9, "centre_eV": -7.15, "lower_mark_eV": -7.2, "upper_mark_eV": -7.1}}, "states_at_the_fermi_level_per_eV_per_atom": 0.81, "mean_states_per_eV_per_atom_in_ranges_from_the_fermi_level": {"−1.5 to 0 eV": 0.67, "−0.3 to 0 eV": 0.71, "0 to 0.3 eV": 1.24, "0 to 1.5 eV": 1.36}, "shares_at_the_fermi_level_percent": {"La 5d": 72, "La 4f": 7, "Ag 4d": 4, "the rest": 17}, "states_at_the_fermi_level_per_eV_per_atom_of_its_element": {"La 5d": 1.16, "La 4f": 0.12, "Ag 4d": 0.072, "Zn 3d": 0.016}}, "ground_state": {"method": "r²SCAN", "program": "our DFT code", "energy_above_hull_meV_per_atom": 9, "magnetic_order": "none"}, "notes_on_the_results": {"notes": ["Within 1.5 eV of the Fermi level the density of states, per eV and atom and averaged over about 0.1 eV, is highest (3.10) at the upper end of that range. Within 1.5 eV of the Fermi level it is lowest (0.28) at the lower end of that range."]}, "run_times": {"this_property": ["Our DFT code, r²SCAN single point with density of states (12 atoms, 7×7×7 k-mesh, 13×13×13 k-mesh for the density of states): 97 s on 16 vCPUs (AMD EPYC)."]}}